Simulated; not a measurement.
{"material": "amorphous Ta₀.₉Zr₀.₁O₂.₄₅ on GaN", "family": "amorphous insulators on GaN and silicon carbide", "design": {"channel": "GaN", "host": "Ta", "guest": "Zr", "share": 0.1, "nitrogen": 0}, "what": "one periodic stack of amorphous Ta₀.₉Zr₀.₁O₂.₄₅ and GaN(0001), with two interfaces", "formula": "Ga120Ta26Zr3H18N120O80", "method": "Quenched from the melt with the learned potential PET-MAD, and partly relaxed in r²SCAN with the channel's inner planes held. The barriers use this stack's line-up, HSE06 edges for the channel, and dielectric-dependent PBE0 edges for the vibrating glass. The channel is two mirrored halves, whose backs are capped with hydrogen and face each other across a gap.", "check_against_measurements": {"summary": "Barriers for holes were compared with 18 photoemission values from three groups, mostly of simple oxides on GaN. A change of insulator within one group's values was 0.63 eV off, against 1.03 eV for predicting no change, but among the metal oxides alone it was hardly better than predicting no change. Barriers for electrons failed the same check (1.6 eV off, no better than no change), and oxynitrides, the interface's own dipole and the other properties are unchecked.", "properties": {"barrier for holes": {"bar": "missed, with an error in a change of 0.63 eV, where 0.5 was allowed and predicting no change gives 1.03", "least_change_taken_as_resolved": "0.65 eV"}}, "failed": {"barrier for electrons": "an error in a change of 1.63 eV, against a bar of 0.50 and 1.60 for predicting no change"}}, "known_limit": "Against 12 measured cases on GaN and SiC, ten of this method's conduction edges were within about 0.8 eV, as often high as low. MgO's was about 3 eV too low, and that of an oxide of Al and Ti 1.5 eV too high. So a change in the barrier for electrons between insulators was no better than predicting none.", "caveats": ["By our own rule, a cell is partly crystallised if its cations' strongest Bragg peak is over half a perfect crystal's. Glassy ones have 0.15 to 0.4 of it, and some lie between.", "The hybrid's gaps of these glasses can miss those of real films by about 2 eV either way. Silica's is 9.9 eV against a measured 8.9 (Afanas'ev and Stesmans, 2000), and MgO's barriers on GaN are 2.3 eV for holes and 0.1 for electrons, against a measured 1.2 and 2.8 (Supardan and colleagues, 2019)."], "against_photoemission": "This very pair wasn't compared. In the check's Ta₂O₅ on GaN, the insulator's conduction edge over the channel's valence edge is 0.78 eV above one group's measured value, and the barrier for holes is 0.44 eV above one group's measured value. This design may miss by another amount.", "quench_ps": 13.8, "partly_crystallised": false, "strongest_bragg_peak_of_the_cations": 0.296, "barriers_ev": {"electrons": 0.994, "holes": 1.473}, "r2scan_gap_at_one_k_point_ev": 2.091, "largest_force_left_ev_angstrom": 0.05, "structure_from_learned_potential": {"lattice_angstrom": [[9.567, 5.524, 0.0], [-9.567, 5.524, 0.0], [0.0, 0.0, 46.664]], "sites_fractional": [["Ga", 0.0013, 0.5028, 0.5992], ["Ga", 0.1648, 0.8334, 0.6013], ["Ga", 0.0005, 0.0043, 0.6009], ["Ga", 0.1642, 0.3321, 0.6003], ["Ga", 0.3326, 0.6665, 0.5992], ["Ga", 0.3371, 0.1753, 0.6028], ["Ga", 0.4979, 0.5016, 0.6013], ["Ga", 0.664, 0.8354, 0.6006], ["Ga", 0.498, 0.0025, 0.5991], ["Ga", 0.6734, 0.3379, 0.6052], ["Ga", 0.8304, 0.6704, 0.5996], ["Ga", 0.8313, 0.165, 0.6], ["N", 0.1674, 0.6701, 0.5865], ["N", 0.3296, 0.0038, 0.5886], ["N", 0.1684, 0.1687, 0.5875], ["N", 0.3302, 0.4977, 0.5867], ["N", 0.4964, 0.8339, 0.5865], ["N", 0.5081, 0.3381, 0.5888], ["N", 0.6628, 0.6683, 0.5874], ["N", 0.8331, 0.9999, 0.5868], ["N", 0.6681, 0.1718, 0.5878], ["N", 0.8337, 0.5034, 0.588], ["N", 0.0001, 0.8378, 0.5875], ["N", 0.9977, 0.3325, 0.587], ["Ga", 0.167, 0.6675, 0.5451], ["Ga", 0.3322, 0.0008, 0.5461], ["Ga", 0.1673, 0.1669, 0.5457], ["Ga", 0.333, 0.4993, 0.5453], ["Ga", 0.4996, 0.8333, 0.5451], ["Ga", 0.5019, 0.3338, 0.5466], ["Ga", 0.6656, 0.6667, 0.5456], ["Ga", 0.8335, 0.9999, 0.5453], ["Ga", 0.6674, 0.1686, 0.5459], ["Ga", 0.8323, 0.4994, 0.5459], ["Ga", 0.0003, 0.8343, 0.5456], ["Ga", 0.9999, 0.3329, 0.5453], ["N", 0.0, 0.5, 0.5319], ["N", 0.1667, 0.8333, 0.5319], ["N", 0.0, 0.0, 0.5319], ["N", 0.1667, 0.3333, 0.5319], ["N", 0.3333, 0.6667, 0.5319], ["N", 0.3333, 0.1667, 0.5319], ["N", 0.5, 0.5, 0.5319], ["N", 0.6667, 0.8333, 0.5319], ["N", 0.5, 0.0, 0.5319], ["N", 0.6667, 0.3333, 0.5319], ["N", 0.8333, 0.6667, 0.5319], ["N", 0.8333, 0.1667, 0.5319], ["Ga", 0.0, 0.5, 0.49], ["Ga", 0.1667, 0.8333, 0.49], ["Ga", 0.0, 0.0, 0.49], ["Ga", 0.1667, 0.3333, 0.49], ["Ga", 0.3333, 0.6667, 0.49], ["Ga", 0.3333, 0.1667, 0.49], ["Ga", 0.5, 0.5, 0.49], ["Ga", 0.6667, 0.8333, 0.49], ["Ga", 0.5, 0.0, 0.49], ["Ga", 0.6667, 0.3333, 0.49], ["Ga", 0.8333, 0.6667, 0.49], ["Ga", 0.8333, 0.1667, 0.49], ["N", 0.1667, 0.6667, 0.4762], ["N", 0.3333, 1.0, 0.4762], ["N", 0.1667, 0.1667, 0.4762], ["N", 0.3333, 0.5, 0.4762], ["N", 0.5, 0.8333, 0.4762], ["N", 0.5, 0.3333, 0.4762], ["N", 0.6667, 0.6667, 0.4762], ["N", 0.8333, 1.0, 0.4762], ["N", 0.6667, 0.1667, 0.4762], ["N", 0.8333, 0.5, 0.4762], ["N", 0.0, 0.8333, 0.4762], ["N", 1.0, 0.3333, 0.4762], ["Ga", 0.1667, 0.6667, 0.4343], ["Ga", 0.3333, 1.0, 0.4343], ["Ga", 0.1667, 0.1667, 0.4343], ["Ga", 0.3333, 0.5, 0.4343], ["Ga", 0.5, 0.8333, 0.4343], ["Ga", 0.5, 0.3333, 0.4343], ["Ga", 0.6667, 0.6667, 0.4343], ["Ga", 0.8333, 1.0, 0.4343], ["Ga", 0.6667, 0.1667, 0.4343], ["Ga", 0.8333, 0.5, 0.4343], ["Ga", 0.0, 0.8333, 0.4343], ["Ga", 1.0, 0.3333, 0.4343], ["N", 0.0, 0.5, 0.4206], ["N", 0.1667, 0.8333, 0.4206], ["N", 0.0, 0.0, 0.4206], ["N", 0.1667, 0.3333, 0.4206], ["N", 0.3333, 0.6667, 0.4206], ["N", 0.3333, 0.1667, 0.4206], ["N", 0.5, 0.5, 0.4206], ["N", 0.6667, 0.8333, 0.4206], ["N", 0.5, 0.0, 0.4206], ["N", 0.6667, 0.3333, 0.4206], ["N", 0.8333, 0.6667, 0.4206], ["N", 0.8333, 0.1667, 0.4206], ["Ga", 0.0, 0.5, 0.3786], ["Ga", 0.1667, 0.8333, 0.3786], ["Ga", 0.0, 0.0, 0.3786], ["Ga", 0.1667, 0.3333, 0.3786], ["Ga", 0.3333, 0.6667, 0.3786], ["Ga", 0.3333, 0.1667, 0.3786], ["Ga", 0.5, 0.5, 0.3786], ["Ga", 0.6667, 0.8333, 0.3786], ["Ga", 0.5, 0.0, 0.3786], ["Ga", 0.6667, 0.3333, 0.3786], ["Ga", 0.8333, 0.6667, 0.3786], ["Ga", 0.8333, 0.1667, 0.3786], ["N", 0.1667, 0.6667, 0.3649], ["N", 0.3333, 1.0, 0.3649], ["N", 0.1667, 0.1667, 0.3649], ["N", 0.3333, 0.5, 0.3649], ["N", 0.5, 0.8333, 0.3649], ["N", 0.5, 0.3333, 0.3649], ["N", 0.6667, 0.6667, 0.3649], ["N", 0.8333, 1.0, 0.3649], ["N", 0.6667, 0.1667, 0.3649], ["N", 0.8333, 0.5, 0.3649], ["N", 0.0, 0.8333, 0.3649], ["N", 1.0, 0.3333, 0.3649], ["H", 0.3333, 1.0, 0.3431], ["H", 0.1667, 0.1667, 0.3431], ["H", 0.3333, 0.5, 0.3431], ["H", 0.5, 0.8333, 0.3431], ["H", 0.6667, 0.6667, 0.3431], ["H", 0.6667, 0.1667, 0.3431], ["H", 0.8333, 0.5, 0.3431], ["H", 0.0, 0.8333, 0.3431], ["H", 1.0, 0.3333, 0.3431], ["Ga", 0.0009, 0.5036, 0.0002], ["Ga", 0.1669, 0.836, 0.0021], ["Ga", 0.0063, 0.0037, 0.9996], ["Ga", 0.1715, 0.3335, 0.0005], ["Ga", 0.3312, 0.6651, 0.0001], ["Ga", 0.3349, 0.1655, 0.9996], ["Ga", 0.5012, 0.4997, 0.001], ["Ga", 0.6737, 0.8417, 0.9996], ["Ga", 0.4942, 0.9982, 0.9965], ["Ga", 0.6675, 0.3346, 0.0012], ["Ga", 0.8358, 0.6713, 0.0011], ["Ga", 0.8376, 0.1717, 0.0009], ["N", 0.1664, 0.6678, 0.0144], ["N", 0.3361, 0.0018, 0.0147], ["N", 0.1702, 0.1668, 0.0145], ["N", 0.3365, 0.5022, 0.0141], ["N", 0.5006, 0.8344, 0.0117], ["N", 0.5004, 0.332, 0.0143], ["N", 0.6675, 0.6715, 0.0136], ["N", 0.8403, 0.0069, 0.0144], ["N", 0.6653, 0.1642, 0.0124], ["N", 0.8347, 0.5028, 0.0144], ["N", 0.9988, 0.836, 0.0145], ["N", 0.0048, 0.3381, 0.0136], ["Ga", 0.1666, 0.6667, 0.0558], ["Ga", 0.3346, 0.001, 0.0556], ["Ga", 0.1672, 0.1661, 0.0556], ["Ga", 0.3338, 0.5003, 0.0557], ["Ga", 0.5002, 0.8341, 0.0545], ["Ga", 0.4994, 0.3325, 0.0557], ["Ga", 0.6668, 0.6677, 0.0554], ["Ga", 0.8349, 0.001, 0.0557], ["Ga", 0.6656, 0.1653, 0.0549], ["Ga", 0.8339, 0.5006, 0.0558], ["Ga", 0.9998, 0.8342, 0.0559], ["Ga", 0.001, 0.3341, 0.0555], ["N", 0.0, 0.5, 0.0694], ["N", 0.1667, 0.8333, 0.0694], ["N", 0.0, 0.0, 0.0694], ["N", 0.1667, 0.3333, 0.0694], ["N", 0.3333, 0.6667, 0.0694], ["N", 0.3333, 0.1667, 0.0694], ["N", 0.5, 0.5, 0.0694], ["N", 0.6667, 0.8333, 0.0694], ["N", 0.5, 0.0, 0.0694], ["N", 0.6667, 0.3333, 0.0694], ["N", 0.8333, 0.6667, 0.0694], ["N", 0.8333, 0.1667, 0.0694], ["Ga", 0.0, 0.5, 0.1113], ["Ga", 0.1667, 0.8333, 0.1113], ["Ga", 0.0, 0.0, 0.1113], ["Ga", 0.1667, 0.3333, 0.1113], ["Ga", 0.3333, 0.6667, 0.1113], ["Ga", 0.3333, 0.1667, 0.1113], ["Ga", 0.5, 0.5, 0.1113], ["Ga", 0.6667, 0.8333, 0.1113], ["Ga", 0.5, 0.0, 0.1113], ["Ga", 0.6667, 0.3333, 0.1113], ["Ga", 0.8333, 0.6667, 0.1113], ["Ga", 0.8333, 0.1667, 0.1113], ["N", 0.1667, 0.6667, 0.125], ["N", 0.3333, 1.0, 0.125], ["N", 0.1667, 0.1667, 0.125], ["N", 0.3333, 0.5, 0.125], ["N", 0.5, 0.8333, 0.125], ["N", 0.5, 0.3333, 0.125], ["N", 0.6667, 0.6667, 0.125], ["N", 0.8333, 1.0, 0.125], ["N", 0.6667, 0.1667, 0.125], ["N", 0.8333, 0.5, 0.125], ["N", 0.0, 0.8333, 0.125], ["N", 1.0, 0.3333, 0.125], ["Ga", 0.1667, 0.6667, 0.167], ["Ga", 0.3333, 1.0, 0.167], ["Ga", 0.1667, 0.1667, 0.167], ["Ga", 0.3333, 0.5, 0.167], ["Ga", 0.5, 0.8333, 0.167], ["Ga", 0.5, 0.3333, 0.167], ["Ga", 0.6667, 0.6667, 0.167], ["Ga", 0.8333, 1.0, 0.167], ["Ga", 0.6667, 0.1667, 0.167], ["Ga", 0.8333, 0.5, 0.167], ["Ga", 0.0, 0.8333, 0.167], ["Ga", 1.0, 0.3333, 0.167], ["N", 0.0, 0.5, 0.1807], ["N", 0.1667, 0.8333, 0.1807], ["N", 0.0, 0.0, 0.1807], ["N", 0.1667, 0.3333, 0.1807], ["N", 0.3333, 0.6667, 0.1807], ["N", 0.3333, 0.1667, 0.1807], ["N", 0.5, 0.5, 0.1807], ["N", 0.6667, 0.8333, 0.1807], ["N", 0.5, 0.0, 0.1807], ["N", 0.6667, 0.3333, 0.1807], ["N", 0.8333, 0.6667, 0.1807], ["N", 0.8333, 0.1667, 0.1807], ["Ga", 0.0, 0.5, 0.2226], ["Ga", 0.1667, 0.8333, 0.2226], ["Ga", 0.0, 0.0, 0.2226], ["Ga", 0.1667, 0.3333, 0.2226], ["Ga", 0.3333, 0.6667, 0.2226], ["Ga", 0.3333, 0.1667, 0.2226], ["Ga", 0.5, 0.5, 0.2226], ["Ga", 0.6667, 0.8333, 0.2226], ["Ga", 0.5, 0.0, 0.2226], ["Ga", 0.6667, 0.3333, 0.2226], ["Ga", 0.8333, 0.6667, 0.2226], ["Ga", 0.8333, 0.1667, 0.2226], ["N", 0.1667, 0.6667, 0.2363], ["N", 0.3333, 1.0, 0.2363], ["N", 0.1667, 0.1667, 0.2363], ["N", 0.3333, 0.5, 0.2363], ["N", 0.5, 0.8333, 0.2363], ["N", 0.5, 0.3333, 0.2363], ["N", 0.6667, 0.6667, 0.2363], ["N", 0.8333, 1.0, 0.2363], ["N", 0.6667, 0.1667, 0.2363], ["N", 0.8333, 0.5, 0.2363], ["N", 0.0, 0.8333, 0.2363], ["N", 1.0, 0.3333, 0.2363], ["H", 0.3333, 1.0, 0.2582], ["H", 0.1667, 0.1667, 0.2582], ["H", 0.3333, 0.5, 0.2582], ["H", 0.5, 0.8333, 0.2582], ["H", 0.6667, 0.6667, 0.2582], ["H", 0.6667, 0.1667, 0.2582], ["H", 0.8333, 0.5, 0.2582], ["H", 0.0, 0.8333, 0.2582], ["H", 1.0, 0.3333, 0.2582], ["O", 0.0077, 0.0424, 0.6405], ["Ta", 0.0744, 0.9357, 0.778], ["O", 0.7013, 0.1726, 0.9149], ["O", 0.693, 0.3598, 0.9618], ["O", 0.4477, 0.3827, 0.7482], ["O", 0.6476, 0.8599, 0.6385], ["Ta", 0.3958, 0.5125, 0.8283], ["O", 0.8054, 0.1773, 0.7466], ["O", 0.7412, 0.0451, 0.8027], ["O", 0.1596, 0.853, 0.9642], ["Ta", 0.1667, 0.0303, 0.7101], ["O", 0.2514, 0.9078, 0.7081], ["O", 0.7158, 0.3566, 0.6446], ["Ta", 0.2903, 0.9585, 0.9355], ["O", 0.9907, 0.401, 0.9126], ["O", 0.8549, 0.1936, 0.9601], ["O", 0.4907, 0.9455, 0.7389], ["O", 0.2985, 0.1838, 0.6928], ["O", 0.0033, 0.8711, 0.689], ["Ta", 0.5544, 0.5646, 0.7283], ["O", 0.1329, 0.7989, 0.6406], ["O", 0.4766, 0.6214, 0.8631], ["O", 0.6276, 0.5999, 0.9107], ["Ta", 0.3511, 0.8168, 0.7156], ["Ta", 0.9745, 0.7268, 0.6636], ["O", 0.467, 0.4996, 0.64], ["O", 0.0344, 0.1045, 0.7021], ["Ta", 0.1541, 0.58, 0.933], ["O", 0.7777, 0.9741, 0.9073], ["O", 0.0161, 0.0276, 0.9596], ["O", 0.4185, 0.6127, 0.7278], ["O", 0.4031, 0.9699, 0.9029], ["O", 0.9721, 0.3315, 0.6818], ["Zr", 0.0864, 0.3354, 0.8796], ["O", 0.6789, 0.1544, 0.6838], ["O", 0.7669, 0.488, 0.7725], ["O", 0.2464, 0.4151, 0.6887], ["O", 0.1813, 0.3396, 0.7558], ["Ta", 0.9465, 0.4813, 0.8255], ["O", 0.1823, 0.7451, 0.9197], ["O", 0.7748, 0.4592, 0.9136], ["O", 0.3477, 0.2232, 0.6406], ["O", 0.201, 0.3209, 0.9627], ["Ta", 0.2814, 0.7456, 0.7899], ["Ta", 0.2264, 0.2177, 0.9333], ["O", 0.7977, 0.9994, 0.6848], ["Ta", 0.1624, 0.506, 0.6609], ["O", 0.4573, 0.9882, 0.9578], ["Ta", 0.6854, 0.5263, 0.9408], ["Ta", 0.2877, 0.2694, 0.77], ["O", 0.3393, 0.6114, 0.805], ["O", 0.2453, 0.5202, 0.9046], ["O", 0.9873, 0.9165, 0.7412], ["O", 0.9275, 0.3862, 0.7913], ["Zr", 0.5744, 0.9623, 0.9042], ["O", 0.2835, 0.6275, 0.9619], ["Ta", 0.3753, 0.3633, 0.6676], ["Ta", 0.7636, 0.1226, 0.8398], ["O", 0.6578, 0.6437, 0.7625], ["Ta", 0.8321, 0.9111, 0.7174], ["O", 0.1399, 0.3235, 0.6416], ["Ta", 0.6213, 0.982, 0.662], ["Ta", 0.9738, 0.1536, 0.6649], ["O", 0.9193, 0.5628, 0.6832], ["Ta", 0.8694, 0.043, 0.9408], ["O", 0.9324, 0.1696, 0.8565], ["O", 0.5934, 0.578, 0.8188], ["O", 0.3593, 0.37, 0.9117], ["O", 0.5274, 0.4847, 0.9627], ["O", 0.8409, 0.5721, 0.8267], ["O", 0.002, 0.4531, 0.7382], ["O", 0.2386, 0.0926, 0.7484], ["O", 0.2577, 0.6864, 0.7503], ["O", 0.1938, 0.8649, 0.7812], ["O", 0.4576, 0.8967, 0.7936], ["Ta", 0.816, 0.3542, 0.7549], ["O", 0.5104, 0.0168, 0.6379], ["O", 0.9892, 0.4957, 0.9601], ["O", 0.7228, 0.9008, 0.9622], ["O", 0.825, 0.6681, 0.9612], ["O", 0.6158, 0.9957, 0.8621], ["O", 0.5243, 0.4515, 0.6938], ["O", 0.6303, 0.1986, 0.7739], ["O", 0.7158, 0.7245, 0.7081], ["Zr", 0.1841, 0.4837, 0.728], ["O", 0.364, 0.3563, 0.8045], ["O", 0.3053, 0.6285, 0.6383], ["O", 0.2113, 0.0516, 0.9148], ["O", 0.8324, 0.6914, 0.639], ["O", 0.7444, 0.3676, 0.7173], ["O", 0.1234, 0.6499, 0.8145], ["O", 0.8263, 0.144, 0.6403], ["O", 0.7293, 0.9265, 0.7454], ["O", 0.3264, 0.1491, 0.96], ["O", 0.0343, 0.4574, 0.8571], ["Ta", 0.7988, 0.3485, 0.6795], ["O", 0.4917, 0.7539, 0.9155], ["O", 0.1398, 0.1054, 0.7955], ["Ta", 0.6443, 0.0412, 0.7678], ["Ta", 0.7475, 0.6154, 0.796], ["O", 0.2478, 0.3876, 0.8519], ["O", 0.2069, 0.6287, 0.6946], ["O", 0.0192, 0.499, 0.6384], ["O", 0.9055, 0.8057, 0.7955], ["Ta", 0.8185, 0.337, 0.933], ["Ta", 0.4504, 0.5821, 0.9018], ["O", 0.7728, 0.2924, 0.8381], ["O", 0.0546, 0.1899, 0.9142], ["O", 0.4767, 0.8472, 0.686]]}, "structure_after_r2scan": {"lattice_angstrom": [[9.567, 5.524, 0.0], [-9.567, 5.524, 0.0], [0.0, 0.0, 46.664]], "sites_fractional": [["Ga", 0.0, 0.4997, 0.5997], ["Ga", 0.1623, 0.8297, 0.6018], ["Ga", 0.9986, 0.0002, 0.6004], ["Ga", 0.1608, 0.3273, 0.6001], ["Ga", 0.3311, 0.6625, 0.5998], ["Ga", 0.3354, 0.1703, 0.6016], ["Ga", 0.4965, 0.497, 0.6018], ["Ga", 0.6619, 0.8319, 0.6009], ["Ga", 0.496, 0.9987, 0.5994], ["Ga", 0.6729, 0.3339, 0.606], ["Ga", 0.8288, 0.6661, 0.5996], ["Ga", 0.8277, 0.1603, 0.6006], ["N", 0.1665, 0.6671, 0.5869], ["N", 0.3276, 0.999, 0.5883], ["N", 0.1665, 0.1654, 0.5871], ["N", 0.329, 0.4937, 0.587], ["N", 0.4946, 0.8304, 0.5866], ["N", 0.5075, 0.3347, 0.5889], ["N", 0.661, 0.6647, 0.5877], ["N", 0.8307, 0.9964, 0.5868], ["N", 0.6656, 0.1679, 0.588], ["N", 0.8324, 0.4993, 0.5881], ["N", 0.998, 0.8336, 0.5875], ["N", 0.9946, 0.3288, 0.5872], ["Ga", 0.167, 0.6672, 0.5454], ["Ga", 0.332, 0.9998, 0.546], ["Ga", 0.167, 0.1666, 0.5455], ["Ga", 0.333, 0.499, 0.5454], ["Ga", 0.4993, 0.8329, 0.5452], ["Ga", 0.5023, 0.3339, 0.5467], ["Ga", 0.6654, 0.6664, 0.5457], ["Ga", 0.833, 0.9995, 0.5454], ["Ga", 0.6671, 0.1683, 0.546], ["Ga", 0.8322, 0.4988, 0.5461], ["Ga", 0.0001, 0.8337, 0.5456], ["Ga", 0.9992, 0.3325, 0.5454], ["N", 0.0, 0.5, 0.5319], ["N", 0.1667, 0.8333, 0.5319], ["N", 0.0, 0.0, 0.5319], ["N", 0.1667, 0.3333, 0.5319], ["N", 0.3333, 0.6667, 0.5319], ["N", 0.3333, 0.1667, 0.5319], ["N", 0.5, 0.5, 0.5319], ["N", 0.6667, 0.8333, 0.5319], ["N", 0.5, 0.0, 0.5319], ["N", 0.6667, 0.3333, 0.5319], ["N", 0.8333, 0.6667, 0.5319], ["N", 0.8333, 0.1667, 0.5319], ["Ga", 0.0, 0.5, 0.49], ["Ga", 0.1667, 0.8333, 0.49], ["Ga", 0.0, 0.0, 0.49], ["Ga", 0.1667, 0.3333, 0.49], ["Ga", 0.3333, 0.6667, 0.49], ["Ga", 0.3333, 0.1667, 0.49], ["Ga", 0.5, 0.5, 0.49], ["Ga", 0.6667, 0.8333, 0.49], ["Ga", 0.5, 0.0, 0.49], ["Ga", 0.6667, 0.3333, 0.49], ["Ga", 0.8333, 0.6667, 0.49], ["Ga", 0.8333, 0.1667, 0.49], ["N", 0.1667, 0.6667, 0.4762], ["N", 0.3333, 1.0, 0.4762], ["N", 0.1667, 0.1667, 0.4762], ["N", 0.3333, 0.5, 0.4762], ["N", 0.5, 0.8333, 0.4762], ["N", 0.5, 0.3333, 0.4762], ["N", 0.6667, 0.6667, 0.4762], ["N", 0.8333, 1.0, 0.4762], ["N", 0.6667, 0.1667, 0.4762], ["N", 0.8333, 0.5, 0.4762], ["N", 0.0, 0.8333, 0.4762], ["N", 1.0, 0.3333, 0.4762], ["Ga", 0.1667, 0.6667, 0.4343], ["Ga", 0.3333, 1.0, 0.4343], ["Ga", 0.1667, 0.1667, 0.4343], ["Ga", 0.3333, 0.5, 0.4343], ["Ga", 0.5, 0.8333, 0.4343], ["Ga", 0.5, 0.3333, 0.4343], ["Ga", 0.6667, 0.6667, 0.4343], ["Ga", 0.8333, 1.0, 0.4343], ["Ga", 0.6667, 0.1667, 0.4343], ["Ga", 0.8333, 0.5, 0.4343], ["Ga", 0.0, 0.8333, 0.4343], ["Ga", 1.0, 0.3333, 0.4343], ["N", 0.0, 0.5, 0.4206], ["N", 0.1667, 0.8333, 0.4206], ["N", 0.0, 0.0, 0.4206], ["N", 0.1667, 0.3333, 0.4206], ["N", 0.3333, 0.6667, 0.4206], ["N", 0.3333, 0.1667, 0.4206], ["N", 0.5, 0.5, 0.4206], ["N", 0.6667, 0.8333, 0.4206], ["N", 0.5, 0.0, 0.4206], ["N", 0.6667, 0.3333, 0.4206], ["N", 0.8333, 0.6667, 0.4206], ["N", 0.8333, 0.1667, 0.4206], ["Ga", 0.0, 0.5, 0.3786], ["Ga", 0.1667, 0.8333, 0.3786], ["Ga", 0.0, 0.0, 0.3786], ["Ga", 0.1667, 0.3333, 0.3786], ["Ga", 0.3333, 0.6667, 0.3786], ["Ga", 0.3333, 0.1667, 0.3786], ["Ga", 0.5, 0.5, 0.3786], ["Ga", 0.6667, 0.8333, 0.3786], ["Ga", 0.5, 0.0, 0.3786], ["Ga", 0.6667, 0.3333, 0.3786], ["Ga", 0.8333, 0.6667, 0.3786], ["Ga", 0.8333, 0.1667, 0.3786], ["N", 0.1667, 0.6667, 0.3649], ["N", 0.3333, 1.0, 0.3649], ["N", 0.1667, 0.1667, 0.3649], ["N", 0.3333, 0.5, 0.3649], ["N", 0.5, 0.8333, 0.3649], ["N", 0.5, 0.3333, 0.3649], ["N", 0.6667, 0.6667, 0.3649], ["N", 0.8333, 1.0, 0.3649], ["N", 0.6667, 0.1667, 0.3649], ["N", 0.8333, 0.5, 0.3649], ["N", 0.0, 0.8333, 0.3649], ["N", 1.0, 0.3333, 0.3649], ["H", 0.3333, 1.0, 0.3431], ["H", 0.1667, 0.1667, 0.3431], ["H", 0.3333, 0.5, 0.3431], ["H", 0.5, 0.8333, 0.3431], ["H", 0.6667, 0.6667, 0.3431], ["H", 0.6667, 0.1667, 0.3431], ["H", 0.8333, 0.5, 0.3431], ["H", 0.0, 0.8333, 0.3431], ["H", 1.0, 0.3333, 0.3431], ["Ga", 0.002, 0.5038, 0.9995], ["Ga", 0.1675, 0.8366, 0.0016], ["Ga", 0.0064, 0.0044, 0.9995], ["Ga", 0.1724, 0.3337, 0.9999], ["Ga", 0.3323, 0.6649, 0.9997], ["Ga", 0.3353, 0.1657, 0.9997], ["Ga", 0.5024, 0.4993, 0.001], ["Ga", 0.6736, 0.8417, 0.9997], ["Ga", 0.4946, 0.9994, 0.9979], ["Ga", 0.6683, 0.3346, 0.0011], ["Ga", 0.8357, 0.671, 0.0009], ["Ga", 0.8382, 0.1723, 0.0009], ["N", 0.1675, 0.668, 0.0138], ["N", 0.3349, 0.0018, 0.0149], ["N", 0.1706, 0.1674, 0.0143], ["N", 0.3372, 0.5017, 0.0138], ["N", 0.501, 0.8343, 0.0119], ["N", 0.5015, 0.3318, 0.0143], ["N", 0.6682, 0.6718, 0.0135], ["N", 0.8405, 0.0073, 0.0142], ["N", 0.6666, 0.1652, 0.0127], ["N", 0.836, 0.5032, 0.014], ["N", 0.9993, 0.8364, 0.0141], ["N", 0.0059, 0.3386, 0.0132], ["Ga", 0.1666, 0.6666, 0.0555], ["Ga", 0.334, 0.0008, 0.0558], ["Ga", 0.1672, 0.1664, 0.0555], ["Ga", 0.3337, 0.5002, 0.0555], ["Ga", 0.5, 0.8337, 0.0546], ["Ga", 0.4996, 0.3324, 0.0557], ["Ga", 0.6668, 0.6677, 0.0554], ["Ga", 0.8349, 0.0011, 0.0556], ["Ga", 0.6659, 0.1657, 0.0551], ["Ga", 0.8341, 0.5006, 0.0556], ["Ga", 0.9999, 0.8342, 0.0557], ["Ga", 0.0013, 0.3343, 0.0553], ["N", 0.0, 0.5, 0.0694], ["N", 0.1667, 0.8333, 0.0694], ["N", 0.0, 0.0, 0.0694], ["N", 0.1667, 0.3333, 0.0694], ["N", 0.3333, 0.6667, 0.0694], ["N", 0.3333, 0.1667, 0.0694], ["N", 0.5, 0.5, 0.0694], ["N", 0.6667, 0.8333, 0.0694], ["N", 0.5, 0.0, 0.0694], ["N", 0.6667, 0.3333, 0.0694], ["N", 0.8333, 0.6667, 0.0694], ["N", 0.8333, 0.1667, 0.0694], ["Ga", 0.0, 0.5, 0.1113], ["Ga", 0.1667, 0.8333, 0.1113], ["Ga", 0.0, 0.0, 0.1113], ["Ga", 0.1667, 0.3333, 0.1113], ["Ga", 0.3333, 0.6667, 0.1113], ["Ga", 0.3333, 0.1667, 0.1113], ["Ga", 0.5, 0.5, 0.1113], ["Ga", 0.6667, 0.8333, 0.1113], ["Ga", 0.5, 0.0, 0.1113], ["Ga", 0.6667, 0.3333, 0.1113], ["Ga", 0.8333, 0.6667, 0.1113], ["Ga", 0.8333, 0.1667, 0.1113], ["N", 0.1667, 0.6667, 0.125], ["N", 0.3333, 1.0, 0.125], ["N", 0.1667, 0.1667, 0.125], ["N", 0.3333, 0.5, 0.125], ["N", 0.5, 0.8333, 0.125], ["N", 0.5, 0.3333, 0.125], ["N", 0.6667, 0.6667, 0.125], ["N", 0.8333, 1.0, 0.125], ["N", 0.6667, 0.1667, 0.125], ["N", 0.8333, 0.5, 0.125], ["N", 0.0, 0.8333, 0.125], ["N", 1.0, 0.3333, 0.125], ["Ga", 0.1667, 0.6667, 0.167], ["Ga", 0.3333, 1.0, 0.167], ["Ga", 0.1667, 0.1667, 0.167], ["Ga", 0.3333, 0.5, 0.167], ["Ga", 0.5, 0.8333, 0.167], ["Ga", 0.5, 0.3333, 0.167], ["Ga", 0.6667, 0.6667, 0.167], ["Ga", 0.8333, 1.0, 0.167], ["Ga", 0.6667, 0.1667, 0.167], ["Ga", 0.8333, 0.5, 0.167], ["Ga", 0.0, 0.8333, 0.167], ["Ga", 1.0, 0.3333, 0.167], ["N", 0.0, 0.5, 0.1807], ["N", 0.1667, 0.8333, 0.1807], ["N", 0.0, 0.0, 0.1807], ["N", 0.1667, 0.3333, 0.1807], ["N", 0.3333, 0.6667, 0.1807], ["N", 0.3333, 0.1667, 0.1807], ["N", 0.5, 0.5, 0.1807], ["N", 0.6667, 0.8333, 0.1807], ["N", 0.5, 0.0, 0.1807], ["N", 0.6667, 0.3333, 0.1807], ["N", 0.8333, 0.6667, 0.1807], ["N", 0.8333, 0.1667, 0.1807], ["Ga", 0.0, 0.5, 0.2226], ["Ga", 0.1667, 0.8333, 0.2226], ["Ga", 0.0, 0.0, 0.2226], ["Ga", 0.1667, 0.3333, 0.2226], ["Ga", 0.3333, 0.6667, 0.2226], ["Ga", 0.3333, 0.1667, 0.2226], ["Ga", 0.5, 0.5, 0.2226], ["Ga", 0.6667, 0.8333, 0.2226], ["Ga", 0.5, 0.0, 0.2226], ["Ga", 0.6667, 0.3333, 0.2226], ["Ga", 0.8333, 0.6667, 0.2226], ["Ga", 0.8333, 0.1667, 0.2226], ["N", 0.1667, 0.6667, 0.2363], ["N", 0.3333, 1.0, 0.2363], ["N", 0.1667, 0.1667, 0.2363], ["N", 0.3333, 0.5, 0.2363], ["N", 0.5, 0.8333, 0.2363], ["N", 0.5, 0.3333, 0.2363], ["N", 0.6667, 0.6667, 0.2363], ["N", 0.8333, 1.0, 0.2363], ["N", 0.6667, 0.1667, 0.2363], ["N", 0.8333, 0.5, 0.2363], ["N", 0.0, 0.8333, 0.2363], ["N", 1.0, 0.3333, 0.2363], ["H", 0.3333, 1.0, 0.2582], ["H", 0.1667, 0.1667, 0.2582], ["H", 0.3333, 0.5, 0.2582], ["H", 0.5, 0.8333, 0.2582], ["H", 0.6667, 0.6667, 0.2582], ["H", 0.6667, 0.1667, 0.2582], ["H", 0.8333, 0.5, 0.2582], ["H", 0.0, 0.8333, 0.2582], ["H", 1.0, 0.3333, 0.2582], ["O", 0.0006, 0.0294, 0.6399], ["Ta", 0.069, 0.9017, 0.7749], ["O", 0.7096, 0.1691, 0.9133], ["O", 0.6953, 0.3559, 0.9614], ["O", 0.4664, 0.3236, 0.7498], ["O", 0.6384, 0.8467, 0.6389], ["Ta", 0.3937, 0.4889, 0.8261], ["O", 0.7997, 0.1369, 0.7463], ["O", 0.721, 0.0048, 0.7998], ["O", 0.1602, 0.8503, 0.9635], ["Ta", 0.1483, 0.0117, 0.7078], ["O", 0.2107, 0.8685, 0.7035], ["O", 0.7171, 0.3453, 0.6454], ["Ta", 0.2966, 0.9575, 0.9359], ["O", 0.9935, 0.3985, 0.9116], ["O", 0.8528, 0.1903, 0.9599], ["O", 0.4592, 0.9349, 0.7379], ["O", 0.2969, 0.1582, 0.692], ["O", 0.9742, 0.8553, 0.6882], ["Ta", 0.5702, 0.5027, 0.7292], ["O", 0.1282, 0.7985, 0.6409], ["O", 0.484, 0.6, 0.8597], ["O", 0.6241, 0.5939, 0.9106], ["Ta", 0.3305, 0.8018, 0.7139], ["Ta", 0.9692, 0.7153, 0.6641], ["O", 0.4699, 0.4833, 0.6409], ["O", 0.0416, 0.1081, 0.6996], ["Ta", 0.16, 0.5774, 0.9322], ["O", 0.7778, 0.9673, 0.9066], ["O", 0.0142, 0.028, 0.9593], ["O", 0.4299, 0.542, 0.7335], ["O", 0.4158, 0.9718, 0.9037], ["O", 0.9652, 0.3189, 0.6811], ["Zr", 0.0812, 0.3262, 0.8789], ["O", 0.6745, 0.1421, 0.6852], ["O", 0.8206, 0.4618, 0.7828], ["O", 0.257, 0.3975, 0.6867], ["O", 0.2, 0.3004, 0.7541], ["Ta", 0.9302, 0.4511, 0.8238], ["O", 0.1924, 0.7446, 0.9195], ["O", 0.7745, 0.4552, 0.9132], ["O", 0.3418, 0.2049, 0.6399], ["O", 0.1984, 0.3193, 0.9618], ["Ta", 0.2725, 0.7096, 0.7865], ["Ta", 0.2247, 0.2134, 0.9329], ["O", 0.7899, 0.9784, 0.6853], ["Ta", 0.1601, 0.4903, 0.6604], ["O", 0.4551, 0.991, 0.9597], ["Ta", 0.6856, 0.5223, 0.9408], ["Ta", 0.2988, 0.229, 0.7708], ["O", 0.3393, 0.585, 0.8012], ["O", 0.2463, 0.5161, 0.9026], ["O", 0.9645, 0.9038, 0.7408], ["O", 0.9131, 0.3014, 0.7974], ["Zr", 0.5849, 0.9631, 0.8982], ["O", 0.2897, 0.6259, 0.9611], ["Ta", 0.3849, 0.3419, 0.6678], ["Ta", 0.7725, 0.1245, 0.8334], ["O", 0.701, 0.586, 0.7586], ["Ta", 0.8006, 0.87, 0.7171], ["O", 0.123, 0.3087, 0.6406], ["Ta", 0.6142, 0.9707, 0.6624], ["Ta", 0.9642, 0.1372, 0.6645], ["O", 0.9134, 0.5519, 0.6844], ["Ta", 0.865, 0.0384, 0.9406], ["O", 0.9312, 0.1657, 0.8538], ["O", 0.5944, 0.555, 0.8142], ["O", 0.3573, 0.364, 0.9107], ["O", 0.5285, 0.4799, 0.9629], ["O", 0.8465, 0.5639, 0.8321], ["O", 0.0276, 0.4138, 0.744], ["O", 0.2232, 0.0531, 0.7456], ["O", 0.2789, 0.6617, 0.7467], ["O", 0.1688, 0.8097, 0.7722], ["O", 0.4382, 0.8712, 0.7922], ["Ta", 0.8387, 0.317, 0.758], ["O", 0.505, 0.007, 0.6383], ["O", 0.994, 0.4933, 0.9592], ["O", 0.7205, 0.8964, 0.9619], ["O", 0.8242, 0.6652, 0.9609], ["O", 0.6281, 0.9981, 0.8566], ["O", 0.5413, 0.4056, 0.6925], ["O", 0.6339, 0.1753, 0.7737], ["O", 0.6983, 0.6858, 0.7072], ["Zr", 0.2116, 0.4578, 0.7282], ["O", 0.3631, 0.3266, 0.805], ["O", 0.3047, 0.6163, 0.6386], ["O", 0.2151, 0.0491, 0.9148], ["O", 0.8273, 0.6724, 0.6391], ["O", 0.7677, 0.3566, 0.722], ["O", 0.109, 0.608, 0.8084], ["O", 0.8125, 0.1266, 0.6405], ["O", 0.6805, 0.8756, 0.7429], ["O", 0.3261, 0.1501, 0.9601], ["O", 0.0257, 0.4473, 0.8556], ["Ta", 0.7964, 0.3372, 0.6817], ["O", 0.4934, 0.7523, 0.9087], ["O", 0.1635, 0.0631, 0.7959], ["Ta", 0.6232, 0.007, 0.7666], ["Ta", 0.763, 0.5899, 0.7986], ["O", 0.2419, 0.3787, 0.85], ["O", 0.2069, 0.5995, 0.6957], ["O", 0.0241, 0.5029, 0.639], ["O", 0.9048, 0.7828, 0.7953], ["Ta", 0.8204, 0.3339, 0.9321], ["Ta", 0.4507, 0.5745, 0.8989], ["O", 0.7555, 0.2818, 0.8385], ["O", 0.0533, 0.1854, 0.9128], ["O", 0.4647, 0.8351, 0.6862]]}, "definitions": "The barrier for holes is the channel's valence edge less the insulator's, and that for electrons is the insulator's conduction edge less the channel's. By our own rule, the glass's valence edge passes over one filled level for every 20 anions, which in oxides usually puts it 0.2 to 0.7 eV under the highest, and with nitrogen can put it further. Its conduction edge passes over up to as many empty levels that are spread over fewer than ten atoms.", "run_times": ["r²SCAN and HSE06 on the channel's crystal (4 atoms): 11 s on 16 vCPUs (Intel Xeon).", "melt, quench and vibrations of the glass with PET-MAD, 6 runs (100 atoms): 765 to 1,054 s each on 4 vCPUs (Intel Xeon).", "r²SCAN relaxation of the glass in the DFT code, 6 runs (100 atoms): 142 to 385 s each on 16 vCPUs (AMD EPYC, Intel Xeon).", "levels of the glass in the DFT code, once with HSE06 and twice with dielectric-dependent PBE0, 6 runs (100 atoms): 244 to 753 s each on 16 vCPUs (AMD EPYC, Intel Xeon).", "melt and quench of the insulator on the channel with PET-MAD, 10 runs (277 atoms): 1,345 to 6,900 s each on 16 vCPUs (AMD EPYC).", "r²SCAN relaxation of the stack in the DFT code, 10 runs (367 atoms): 355 to 1,098 s each on 16 vCPUs (AMD EPYC, Intel Xeon)."]}